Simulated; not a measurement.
{"formula": "PbTm2Se4", "space_group": "Pnma", "property": "electric field gradients and quadrupole couplings", "method": {"name": "r²SCAN+rVV10", "program": "our DFT code", "known_error": "In our tests on 74 crystals, 83 quadrupole couplings of various elements lay typically 10% from the measured ones, and within 25% four times in five, though small ones can be far off."}, "notes": ["The gradients are for atoms at rest. Vzz is the tensor's principal value of largest size. A site's number counts its element's sites in the structure's order.", "Spin–orbit coupling is left out, which can move the gradients at and beside Pb. In our tests it moved some heavy elements' by next to nothing, and Bi's in Bi₂Se₃ by over half.", "We haven't compared a gradient at Pb with measurement, so the known error doesn't cover it.", "The remaining notes are on the crystal's structure and ground state.", "Tm is calculated as trivalent, with its 4f electrons held in the core, so their moment and levels are left out. Its PAW file is pslibrary's, regenerated with an added f projector that was set by agreement with VASP.", "Tm's empty 4f level may really lie below the conduction band, and narrow the gap.", "The gap in r²SCAN+rVV10 is usually too narrow, unless a real 4f level lies inside it.", "With spin–orbit coupling a gap in r²SCAN+rVV10 is usually too narrow, so it needn't be nearer the real one than the gap without.", "The ground state's values with spin–orbit coupling are our DFT code's without it, plus the changes that VASP finds in r²SCAN, since our DFT code can't add it with our PAW files that hold 4f electrons in the core."], "caution": "Some of these results are doubtful; see the notes after them.", "structure": {"cell": {"a": 12.407, "b": 4.048, "c": 14.78}, "sites": [["Pb", "4c", 0.2228, 0.25, 0.1686], ["Tm", "4c", 0.0578, 0.25, 0.3917], ["Tm", "4c", 0.0829, 0.25, 0.9021], ["Se", "4c", 0.0921, 0.25, 0.5769], ["Se", "4c", 0.2943, 0.25, 0.832], ["Se", "4c", 0.3715, 0.25, 0.5288], ["Se", "4c", 0.4798, 0.25, 0.2865]], "relaxed_in": "r²SCAN+rVV10", "starting_structure": "a calculated one from the Materials Project"}, "values": {"sites": {"Pb": {"Vzz_1e21_V_per_m2": -4.66, "asymmetry": 0.78, "Vzz_axis": "at 21° to its shortest bond (to Se)"}, "Tm1": {"Vzz_1e21_V_per_m2": null}, "Tm2": {"Vzz_1e21_V_per_m2": null}, "Se1": {"Vzz_1e21_V_per_m2": -5.07, "asymmetry": 0.4}, "Se2": {"Vzz_1e21_V_per_m2": -7.16, "asymmetry": 0.64}, "Se3": {"Vzz_1e21_V_per_m2": -7.58, "asymmetry": 0.4}, "Se4": {"Vzz_1e21_V_per_m2": 9.89, "asymmetry": 0.51}}}, "ground_state": {"method": "r²SCAN+rVV10", "program": "our DFT code", "energy_above_hull_meV_per_atom": 7, "magnetic_order_without_4f_moments": "none"}, "notes_on_the_results": {"notes": ["In 10²¹ V/m², Vzz comes out as −4.49 (asymmetry 0.99) at Tm1 and +0.7 (asymmetry 0.57) at Tm2. That isn't given as a value, since the 4f electrons are frozen as a round shell, which leaves out their own gradient.", "By Löwdin's projections, Pb's p orbital along the axis of Vzz holds 0.50 electrons, and the two across it 0.47 each on average. These counts move charge from anions to cations, so they compare only between sites with like neighbours, and to about 0.03 electron. In our tests an imbalance of under 0.2 electron followed the gradient poorly.", "Where the asymmetry is near 1, Vzz's sign and axis say little.", "The remaining notes are on the crystal's structure and ground state.", "Learned potentials relaxed some other structures of this formula and put them higher, and DFT didn't calculate them, so one may still be lower.", "The ground state's band edges weren't searched for again with spin–orbit coupling, so its gap with that may be too wide."]}, "run_times": {"this_property": ["Our DFT code, r²SCAN+rVV10 single point with electric field gradients (28 atoms, 81 k-points): 28 s on 16 vCPUs (AMD EPYC).", "Our DFT code, r²SCAN+rVV10 single point (28 atoms, 81 k-points): 42 s on 16 vCPUs (AMD EPYC).", "Together these used 19 vCPU-minutes."]}}